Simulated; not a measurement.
{"material": "amorphous Si₀.₅Ti₀.₅O₁.₇₁N₀.₁₉ on 4H-SiC", "family": "amorphous insulators on GaN and silicon carbide", "design": {"channel": "4H-SiC", "host": "Ti", "guest": "Si", "share": 0.5, "nitrogen": 0.1}, "what": "one periodic stack of amorphous Si₀.₅Ti₀.₅O₁.₇₁N₀.₁₉ and 4H-SiC(0001), with two interfaces", "formula": "Ti18C120H24N8O72Si138", "method": "Quenched from the melt with the learned potential PET-MAD, and partly relaxed in r²SCAN with the channel's inner planes held. The barriers use this stack's line-up, HSE06 edges for the channel, and dielectric-dependent PBE0 edges for the vibrating glass. The channel is two mirrored halves, whose backs are capped with hydrogen and face each other across a gap.", "check_against_measurements": {"summary": "Barriers for holes were compared with 18 photoemission values from three groups, mostly of simple oxides on GaN. A change of insulator within one group's values was 0.63 eV off, against 1.03 eV for predicting no change, but among the metal oxides alone it was hardly better than predicting no change. Barriers for electrons failed the same check (1.6 eV off, no better than no change), and oxynitrides, the interface's own dipole and the other properties are unchecked.", "properties": {"barrier for holes": {"bar": "missed, with an error in a change of 0.63 eV, where 0.5 was allowed and predicting no change gives 1.03", "least_change_taken_as_resolved": "0.65 eV"}}, "failed": {"barrier for electrons": "an error in a change of 1.63 eV, against a bar of 0.50 and 1.60 for predicting no change"}}, "known_limit": "Against 12 measured cases on GaN and SiC, ten of this method's conduction edges were within about 0.8 eV, as often high as low. MgO's was about 3 eV too low, and that of an oxide of Al and Ti 1.5 eV too high. So a change in the barrier for electrons between insulators was no better than predicting none.", "caveats": ["By our own rule, a cell is partly crystallised if its cations' strongest Bragg peak is over half a perfect crystal's. Glassy ones have 0.15 to 0.4 of it, and some lie between.", "The hybrid's gaps of these glasses can miss those of real films by about 2 eV either way. Silica's is 9.9 eV against a measured 8.9 (Afanas'ev and Stesmans, 2000), and MgO's barriers on GaN are 2.3 eV for holes and 0.1 for electrons, against a measured 1.2 and 2.8 (Supardan and colleagues, 2019)."], "against_photoemission": "This very pair wasn't compared. In the check's SiO₂ on 4H-SiC, the insulator's conduction edge over the channel's valence edge is 0.13 eV above one group's measured value, and the barrier for holes is 0.88 eV above one group's measured value. Nitrogen moves the valence edge, and this design may miss by another amount.", "quench_ps": 13.8, "partly_crystallised": false, "strongest_bragg_peak_of_the_cations": 0.214, "barriers_ev": {"electrons": 0.257, "holes": 2.188}, "r2scan_gap_at_one_k_point_ev": 1.851, "largest_force_left_ev_angstrom": 0.125, "structure_from_learned_potential": {"lattice_angstrom": [[9.228, 5.328, 0.0], [-9.228, 5.328, 0.0], [0.0, 0.0, 44.844]], "sites_fractional": [["Si", 0.9991, 0.5029, 0.611], ["Si", 0.1673, 0.8361, 0.6102], ["Si", 0.0071, 0.0064, 0.6132], ["Si", 0.1685, 0.3384, 0.6103], ["Si", 0.3327, 0.6681, 0.6105], ["Si", 0.3339, 0.1713, 0.6085], ["Si", 0.4981, 0.505, 0.6111], ["Si", 0.6688, 0.8416, 0.6129], ["Si", 0.4948, 0.998, 0.6106], ["Si", 0.6637, 0.3399, 0.6123], ["Si", 0.8325, 0.6714, 0.611], ["Si", 0.8327, 0.1669, 0.6128], ["C", 0.1661, 0.6681, 0.5965], ["C", 0.3324, 0.0031, 0.5959], ["C", 0.1667, 0.1706, 0.5967], ["C", 0.3334, 0.5035, 0.5964], ["C", 0.501, 0.8347, 0.5969], ["C", 0.5001, 0.3394, 0.5961], ["C", 0.6656, 0.6722, 0.598], ["C", 0.8374, 0.0034, 0.5982], ["C", 0.6653, 0.1696, 0.5991], ["C", 0.832, 0.5031, 0.5975], ["C", 0.0004, 0.8374, 0.5979], ["C", 0.9983, 0.3342, 0.598], ["Si", 0.1665, 0.6667, 0.5548], ["Si", 0.3333, 0.0003, 0.5544], ["Si", 0.166, 0.1669, 0.5548], ["Si", 0.3336, 0.5007, 0.5547], ["Si", 0.5005, 0.8334, 0.5551], ["Si", 0.5004, 0.3347, 0.5546], ["Si", 0.6662, 0.6679, 0.5554], ["Si", 0.8342, 0.0004, 0.5557], ["Si", 0.6665, 0.1673, 0.5559], ["Si", 0.8328, 0.5003, 0.5552], ["Si", 0.9998, 0.8343, 0.5553], ["Si", 0.9992, 0.333, 0.5554], ["C", 0.1667, 0.5, 0.541], ["C", 0.3333, 0.8333, 0.541], ["C", 0.1667, 1.0, 0.541], ["C", 0.3333, 0.3333, 0.541], ["C", 0.5, 0.6667, 0.541], ["C", 0.5, 0.1667, 0.541], ["C", 0.6667, 0.5, 0.541], ["C", 0.8333, 0.8333, 0.541], ["C", 0.6667, 1.0, 0.541], ["C", 0.8333, 0.3333, 0.541], ["C", 0.0, 0.6667, 0.541], ["C", 0.0, 0.1667, 0.541], ["Si", 0.1667, 0.5, 0.4988], ["Si", 0.3333, 0.8333, 0.4988], ["Si", 0.1667, 1.0, 0.4988], ["Si", 0.3333, 0.3333, 0.4988], ["Si", 0.5, 0.6667, 0.4988], ["Si", 0.5, 0.1667, 0.4988], ["Si", 0.6667, 0.5, 0.4988], ["Si", 0.8333, 0.8333, 0.4988], ["Si", 0.6667, 1.0, 0.4988], ["Si", 0.8333, 0.3333, 0.4988], ["Si", 0.0, 0.6667, 0.4988], ["Si", 0.0, 0.1667, 0.4988], ["C", 0.1667, 0.6667, 0.4847], ["C", 0.3333, 0.0, 0.4847], ["C", 0.1667, 0.1667, 0.4847], ["C", 0.3333, 0.5, 0.4847], ["C", 0.5, 0.8333, 0.4847], ["C", 0.5, 0.3333, 0.4847], ["C", 0.6667, 0.6667, 0.4847], ["C", 0.8333, 0.0, 0.4847], ["C", 0.6667, 0.1667, 0.4847], ["C", 0.8333, 0.5, 0.4847], ["C", 0.0, 0.8333, 0.4847], ["C", 0.0, 0.3333, 0.4847], ["Si", 0.1667, 0.6667, 0.4426], ["Si", 0.3333, 0.0, 0.4426], ["Si", 0.1667, 0.1667, 0.4426], ["Si", 0.3333, 0.5, 0.4426], ["Si", 0.5, 0.8333, 0.4426], ["Si", 0.5, 0.3333, 0.4426], ["Si", 0.6667, 0.6667, 0.4426], ["Si", 0.8333, 0.0, 0.4426], ["Si", 0.6667, 0.1667, 0.4426], ["Si", 0.8333, 0.5, 0.4426], ["Si", 0.0, 0.8333, 0.4426], ["Si", 0.0, 0.3333, 0.4426], ["C", 1.0, 0.5, 0.4287], ["C", 0.1667, 0.8333, 0.4287], ["C", 0.0, 0.0, 0.4287], ["C", 0.1667, 0.3333, 0.4287], ["C", 0.3333, 0.6667, 0.4287], ["C", 0.3333, 0.1667, 0.4287], ["C", 0.5, 0.5, 0.4287], ["C", 0.6667, 0.8333, 0.4287], ["C", 0.5, 1.0, 0.4287], ["C", 0.6667, 0.3333, 0.4287], ["C", 0.8333, 0.6667, 0.4287], ["C", 0.8333, 0.1667, 0.4287], ["Si", 1.0, 0.5, 0.3865], ["Si", 0.1667, 0.8333, 0.3865], ["Si", 0.0, 0.0, 0.3865], ["Si", 0.1667, 0.3333, 0.3865], ["Si", 0.3333, 0.6667, 0.3865], ["Si", 0.3333, 0.1667, 0.3865], ["Si", 0.5, 0.5, 0.3865], ["Si", 0.6667, 0.8333, 0.3865], ["Si", 0.5, 1.0, 0.3865], ["Si", 0.6667, 0.3333, 0.3865], ["Si", 0.8333, 0.6667, 0.3865], ["Si", 0.8333, 0.1667, 0.3865], ["C", 0.1667, 0.6667, 0.3725], ["C", 0.3333, 0.0, 0.3725], ["C", 0.1667, 0.1667, 0.3725], ["C", 0.3333, 0.5, 0.3725], ["C", 0.5, 0.8333, 0.3725], ["C", 0.5, 0.3333, 0.3725], ["C", 0.6667, 0.6667, 0.3725], ["C", 0.8333, 0.0, 0.3725], ["C", 0.6667, 0.1667, 0.3725], ["C", 0.8333, 0.5, 0.3725], ["C", 0.0, 0.8333, 0.3725], ["C", 0.0, 0.3333, 0.3725], ["H", 0.1667, 0.6667, 0.3486], ["H", 0.3333, 0.0, 0.3486], ["H", 0.1667, 0.1667, 0.3486], ["H", 0.3333, 0.5, 0.3486], ["H", 0.5, 0.8333, 0.3486], ["H", 0.5, 0.3333, 0.3486], ["H", 0.6667, 0.6667, 0.3486], ["H", 0.8333, 0.0, 0.3486], ["H", 0.6667, 0.1667, 0.3486], ["H", 0.8333, 0.5, 0.3486], ["H", 0.0, 0.8333, 0.3486], ["H", 0.0, 0.3333, 0.3486], ["Si", 0.9985, 0.5056, 0.0008], ["Si", 0.1658, 0.8293, 0.9996], ["Si", 0.0018, 0.9995, 1.0], ["Si", 0.1641, 0.3319, 0.9994], ["Si", 0.3345, 0.6676, 0.0008], ["Si", 0.3303, 0.167, 0.0], ["Si", 0.5002, 0.4998, 0.0002], ["Si", 0.6595, 0.8324, 0.999], ["Si", 0.4961, 0.9948, 0.0004], ["Si", 0.6643, 0.3309, 0.0005], ["Si", 0.8297, 0.6729, 0.9999], ["Si", 0.8301, 0.1675, 0.9997], ["C", 0.1671, 0.6663, 0.0148], ["C", 0.3306, 0.9991, 0.0129], ["C", 0.1652, 0.1672, 0.0145], ["C", 0.3312, 0.4986, 0.0133], ["C", 0.4982, 0.833, 0.0156], ["C", 0.499, 0.3308, 0.0142], ["C", 0.6638, 0.6693, 0.0141], ["C", 0.8315, 0.9996, 0.0122], ["C", 0.6633, 0.1647, 0.014], ["C", 0.8285, 0.5013, 0.0133], ["C", 0.0008, 0.8328, 0.0142], ["C", 0.9976, 0.3351, 0.013], ["Si", 0.167, 0.6668, 0.0565], ["Si", 0.3325, 0.9997, 0.0558], ["Si", 0.1667, 0.1669, 0.0562], ["Si", 0.3329, 0.4997, 0.0558], ["Si", 0.4999, 0.8331, 0.0567], ["Si", 0.5, 0.3328, 0.0562], ["Si", 0.6662, 0.6676, 0.056], ["Si", 0.8328, 0.9997, 0.0554], ["Si", 0.6659, 0.1661, 0.0562], ["Si", 0.8321, 0.5003, 0.056], ["Si", 0.0004, 0.8333, 0.0561], ["Si", 0.9998, 0.3336, 0.0558], ["C", 0.1667, 0.5, 0.0701], ["C", 0.3333, 0.8333, 0.0701], ["C", 0.1667, 1.0, 0.0701], ["C", 0.3333, 0.3333, 0.0701], ["C", 0.5, 0.6667, 0.0701], ["C", 0.5, 0.1667, 0.0701], ["C", 0.6667, 0.5, 0.0701], ["C", 0.8333, 0.8333, 0.0701], ["C", 0.6667, 1.0, 0.0701], ["C", 0.8333, 0.3333, 0.0701], ["C", 0.0, 0.6667, 0.0701], ["C", 0.0, 0.1667, 0.0701], ["Si", 0.1667, 0.5, 0.1123], ["Si", 0.3333, 0.8333, 0.1123], ["Si", 0.1667, 1.0, 0.1123], ["Si", 0.3333, 0.3333, 0.1123], ["Si", 0.5, 0.6667, 0.1123], ["Si", 0.5, 0.1667, 0.1123], ["Si", 0.6667, 0.5, 0.1123], ["Si", 0.8333, 0.8333, 0.1123], ["Si", 0.6667, 1.0, 0.1123], ["Si", 0.8333, 0.3333, 0.1123], ["Si", 0.0, 0.6667, 0.1123], ["Si", 0.0, 0.1667, 0.1123], ["C", 0.1667, 0.6667, 0.1264], ["C", 0.3333, 0.0, 0.1264], ["C", 0.1667, 0.1667, 0.1264], ["C", 0.3333, 0.5, 0.1264], ["C", 0.5, 0.8333, 0.1264], ["C", 0.5, 0.3333, 0.1264], ["C", 0.6667, 0.6667, 0.1264], ["C", 0.8333, 0.0, 0.1264], ["C", 0.6667, 0.1667, 0.1264], ["C", 0.8333, 0.5, 0.1264], ["C", 0.0, 0.8333, 0.1264], ["C", 0.0, 0.3333, 0.1264], ["Si", 0.1667, 0.6667, 0.1685], ["Si", 0.3333, 0.0, 0.1685], ["Si", 0.1667, 0.1667, 0.1685], ["Si", 0.3333, 0.5, 0.1685], ["Si", 0.5, 0.8333, 0.1685], ["Si", 0.5, 0.3333, 0.1685], ["Si", 0.6667, 0.6667, 0.1685], ["Si", 0.8333, 0.0, 0.1685], ["Si", 0.6667, 0.1667, 0.1685], ["Si", 0.8333, 0.5, 0.1685], ["Si", 0.0, 0.8333, 0.1685], ["Si", 0.0, 0.3333, 0.1685], ["C", 1.0, 0.5, 0.1824], ["C", 0.1667, 0.8333, 0.1824], ["C", 0.0, 0.0, 0.1824], ["C", 0.1667, 0.3333, 0.1824], ["C", 0.3333, 0.6667, 0.1824], ["C", 0.3333, 0.1667, 0.1824], ["C", 0.5, 0.5, 0.1824], ["C", 0.6667, 0.8333, 0.1824], ["C", 0.5, 1.0, 0.1824], ["C", 0.6667, 0.3333, 0.1824], ["C", 0.8333, 0.6667, 0.1824], ["C", 0.8333, 0.1667, 0.1824], ["Si", 1.0, 0.5, 0.2246], ["Si", 0.1667, 0.8333, 0.2246], ["Si", 0.0, 0.0, 0.2246], ["Si", 0.1667, 0.3333, 0.2246], ["Si", 0.3333, 0.6667, 0.2246], ["Si", 0.3333, 0.1667, 0.2246], ["Si", 0.5, 0.5, 0.2246], ["Si", 0.6667, 0.8333, 0.2246], ["Si", 0.5, 1.0, 0.2246], ["Si", 0.6667, 0.3333, 0.2246], ["Si", 0.8333, 0.6667, 0.2246], ["Si", 0.8333, 0.1667, 0.2246], ["C", 0.1667, 0.6667, 0.2387], ["C", 0.3333, 0.0, 0.2387], ["C", 0.1667, 0.1667, 0.2387], ["C", 0.3333, 0.5, 0.2387], ["C", 0.5, 0.8333, 0.2387], ["C", 0.5, 0.3333, 0.2387], ["C", 0.6667, 0.6667, 0.2387], ["C", 0.8333, 0.0, 0.2387], ["C", 0.6667, 0.1667, 0.2387], ["C", 0.8333, 0.5, 0.2387], ["C", 0.0, 0.8333, 0.2387], ["C", 0.0, 0.3333, 0.2387], ["H", 0.1667, 0.6667, 0.2625], ["H", 0.3333, 0.0, 0.2625], ["H", 0.1667, 0.1667, 0.2625], ["H", 0.3333, 0.5, 0.2625], ["H", 0.5, 0.8333, 0.2625], ["H", 0.5, 0.3333, 0.2625], ["H", 0.6667, 0.6667, 0.2625], ["H", 0.8333, 0.0, 0.2625], ["H", 0.6667, 0.1667, 0.2625], ["H", 0.8333, 0.5, 0.2625], ["H", 0.0, 0.8333, 0.2625], ["H", 0.0, 0.3333, 0.2625], ["N", 0.1371, 0.9747, 0.706], ["O", 0.9943, 0.7171, 0.9193], ["Si", 0.4824, 0.251, 0.6661], ["O", 0.9775, 0.6159, 0.8521], ["Ti", 0.9296, 0.8391, 0.9343], ["O", 0.4433, 0.3416, 0.6917], ["N", 0.4634, 0.0241, 0.8629], ["Si", 0.0582, 0.7525, 0.7822], ["O", 0.9882, 0.3641, 0.7045], ["O", 0.5581, 0.2266, 0.7814], ["Ti", 0.5918, 0.0073, 0.8839], ["O", 0.3246, 0.3862, 0.8043], ["O", 0.6608, 0.3125, 0.9616], ["O", 0.1856, 0.3545, 0.6465], ["Ti", 0.9534, 0.0315, 0.8876], ["O", 0.3934, 0.5527, 0.892], ["O", 0.8198, 0.5169, 0.696], ["N", 0.156, 0.2242, 0.7003], ["O", 0.1654, 0.8882, 0.8474], ["Si", 0.7475, 0.9374, 0.7741], ["Si", 0.119, 0.3482, 0.7191], ["O", 0.0349, 0.3905, 0.8689], ["N", 0.4663, 0.8296, 0.9101], ["N", 0.5135, 0.4895, 0.9632], ["Ti", 0.1905, 0.832, 0.7283], ["O", 0.566, 0.8012, 0.8617], ["Si", 0.4302, 0.4235, 0.8923], ["O", 0.6334, 0.1341, 0.9158], ["O", 0.6505, 0.0278, 0.6951], ["Ti", 0.3154, 0.8149, 0.6667], ["O", 0.1664, 0.8084, 0.963], ["O", 0.3295, 0.6695, 0.6474], ["O", 0.3236, 0.1236, 0.8214], ["O", 0.0099, 0.6973, 0.7484], ["Ti", 0.2634, 0.2514, 0.8324], ["O", 0.649, 0.6304, 0.7048], ["Si", 0.0805, 0.6647, 0.9409], ["O", 0.0737, 0.1708, 0.849], ["O", 0.4685, 0.9688, 0.6462], ["Ti", 0.3629, 0.1033, 0.7767], ["O", 0.3399, 0.181, 0.645], ["O", 0.0885, 0.0092, 0.907], ["O", 0.6313, 0.8322, 0.9626], ["Ti", 0.1006, 0.5597, 0.8362], ["O", 0.2714, 0.6636, 0.8592], ["Si", 0.9515, 0.2839, 0.7781], ["O", 0.1781, 0.8372, 0.6463], ["O", 0.091, 0.3396, 0.755], ["Ti", 0.9824, 0.5152, 0.687], ["O", 0.871, 0.3639, 0.92], ["Ti", 0.5042, 0.3528, 0.9416], ["O", 0.5871, 0.9103, 0.7659], ["Si", 0.5268, 0.0543, 0.7117], ["O", 0.3266, 0.2983, 0.916], ["O", 0.78, 0.8229, 0.7571], ["O", 0.8243, 0.1096, 0.8642], ["Ti", 0.682, 0.6288, 0.7438], ["O", 0.8869, 0.8264, 0.8569], ["O", 0.9452, 0.7546, 0.8069], ["Si", 0.0446, 0.0452, 0.6862], ["O", 0.8683, 0.1074, 0.7734], ["O", 0.7416, 0.9009, 0.8103], ["Ti", 0.0446, 0.3961, 0.9103], ["O", 0.4918, 0.5096, 0.6481], ["O", 0.6778, 0.8665, 0.6495], ["O", 0.1546, 0.3153, 0.9629], ["O", 0.2724, 0.4915, 0.707], ["O", 0.1229, 0.6627, 0.8018], ["Si", 0.7416, 0.2401, 0.9403], ["O", 0.1756, 0.9203, 0.7744], ["Si", 0.3363, 0.9853, 0.8374], ["O", 0.3853, 0.939, 0.8064], ["O", 0.0344, 0.0205, 0.6495], ["O", 0.3499, 0.6872, 0.9644], ["O", 0.8199, 0.6722, 0.6474], ["O", 0.7016, 0.4714, 0.7521], ["O", 0.4516, 0.1239, 0.6892], ["O", 0.3899, 0.3475, 0.8599], ["Si", 0.4547, 0.5498, 0.7972], ["O", 0.384, 0.0329, 0.7388], ["Si", 0.7546, 0.009, 0.6722], ["O", 0.5884, 0.6018, 0.8217], ["Si", 0.6889, 0.314, 0.7573], ["N", 0.0194, 0.002, 0.962], ["O", 0.8159, 0.1788, 0.9633], ["Si", 0.4855, 0.8291, 0.9476], ["N", 0.6425, 0.3534, 0.6502], ["Ti", 0.4032, 0.8072, 0.7818], ["O", 0.9965, 0.5301, 0.965], ["O", 0.031, 0.2094, 0.9117], ["Si", 0.9942, 0.7718, 0.8421], ["Si", 0.9646, 0.2433, 0.8467], ["O", 0.4929, 0.9737, 0.964], ["O", 0.829, 0.1496, 0.6493], ["Ti", 0.6942, 0.5435, 0.6738], ["Ti", 0.3181, 0.4135, 0.6761], ["O", 0.8759, 0.9988, 0.693], ["O", 0.1369, 0.6936, 0.6962], ["N", 0.996, 0.3392, 0.8149], ["O", 0.6457, 0.2053, 0.7291], ["O", 0.8467, 0.3461, 0.7684], ["O", 0.5112, 0.5672, 0.7635], ["O", 0.1512, 0.5894, 0.9196], ["O", 0.9948, 0.5009, 0.6472], ["O", 0.3302, 0.1788, 0.9632], ["Ti", 0.6979, 0.7759, 0.8389], ["Ti", 0.2979, 0.1534, 0.7166], ["O", 0.3034, 0.2081, 0.756], ["O", 0.817, 0.8944, 0.9099], ["O", 0.834, 0.7045, 0.9642], ["O", 0.5843, 0.4553, 0.9047], ["Ti", 0.1543, 0.1664, 0.9395], ["Si", 0.4101, 0.7063, 0.8816], ["O", 0.282, 0.7513, 0.7524], ["O", 0.3882, 0.6543, 0.8028], ["O", 0.392, 0.8798, 0.7041]]}, "structure_after_r2scan": {"lattice_angstrom": [[9.228, 5.328, 0.0], [-9.228, 5.328, 0.0], [0.0, 0.0, 44.844]], "sites_fractional": [["Si", 0.0002, 0.5005, 0.6109], ["Si", 0.1677, 0.8335, 0.61], ["Si", 0.0082, 0.0039, 0.6129], ["Si", 0.1695, 0.3362, 0.6103], ["Si", 0.3338, 0.6665, 0.6099], ["Si", 0.335, 0.1686, 0.6086], ["Si", 0.499, 0.5027, 0.6111], ["Si", 0.6703, 0.839, 0.6123], ["Si", 0.4961, 0.9961, 0.6102], ["Si", 0.665, 0.3371, 0.6122], ["Si", 0.8331, 0.6687, 0.6108], ["Si", 0.834, 0.1639, 0.6127], ["C", 0.1667, 0.6661, 0.5965], ["C", 0.3331, 0.001, 0.5959], ["C", 0.1682, 0.1688, 0.5968], ["C", 0.3343, 0.5016, 0.5964], ["C", 0.5024, 0.8332, 0.5967], ["C", 0.5009, 0.3369, 0.5963], ["C", 0.6666, 0.6698, 0.5979], ["C", 0.8386, 0.0014, 0.598], ["C", 0.6669, 0.1675, 0.5991], ["C", 0.8333, 0.5012, 0.5976], ["C", 0.0008, 0.8349, 0.5978], ["C", 0.9992, 0.3322, 0.5981], ["Si", 0.1665, 0.6663, 0.5548], ["Si", 0.3332, 0.9999, 0.5545], ["Si", 0.1663, 0.1667, 0.5549], ["Si", 0.3337, 0.5003, 0.5547], ["Si", 0.5007, 0.8331, 0.5549], ["Si", 0.5004, 0.3343, 0.5547], ["Si", 0.6662, 0.6674, 0.5554], ["Si", 0.8346, 0.0001, 0.5556], ["Si", 0.6667, 0.1669, 0.5558], ["Si", 0.833, 0.4999, 0.5553], ["Si", 0.9999, 0.8337, 0.5553], ["Si", 0.9995, 0.3326, 0.5554], ["C", 0.1667, 0.5, 0.541], ["C", 0.3333, 0.8333, 0.541], ["C", 0.1667, 1.0, 0.541], ["C", 0.3333, 0.3333, 0.541], ["C", 0.5, 0.6667, 0.541], ["C", 0.5, 0.1667, 0.541], ["C", 0.6667, 0.5, 0.541], ["C", 0.8333, 0.8333, 0.541], ["C", 0.6667, 1.0, 0.541], ["C", 0.8333, 0.3333, 0.541], ["C", 0.0, 0.6667, 0.541], ["C", 0.0, 0.1667, 0.541], ["Si", 0.1667, 0.5, 0.4988], ["Si", 0.3333, 0.8333, 0.4988], ["Si", 0.1667, 1.0, 0.4988], ["Si", 0.3333, 0.3333, 0.4988], ["Si", 0.5, 0.6667, 0.4988], ["Si", 0.5, 0.1667, 0.4988], ["Si", 0.6667, 0.5, 0.4988], ["Si", 0.8333, 0.8333, 0.4988], ["Si", 0.6667, 1.0, 0.4988], ["Si", 0.8333, 0.3333, 0.4988], ["Si", 0.0, 0.6667, 0.4988], ["Si", 0.0, 0.1667, 0.4988], ["C", 0.1667, 0.6667, 0.4847], ["C", 0.3333, 0.0, 0.4847], ["C", 0.1667, 0.1667, 0.4847], ["C", 0.3333, 0.5, 0.4847], ["C", 0.5, 0.8333, 0.4847], ["C", 0.5, 0.3333, 0.4847], ["C", 0.6667, 0.6667, 0.4847], ["C", 0.8333, 0.0, 0.4847], ["C", 0.6667, 0.1667, 0.4847], ["C", 0.8333, 0.5, 0.4847], ["C", 0.0, 0.8333, 0.4847], ["C", 0.0, 0.3333, 0.4847], ["Si", 0.1667, 0.6667, 0.4426], ["Si", 0.3333, 0.0, 0.4426], ["Si", 0.1667, 0.1667, 0.4426], ["Si", 0.3333, 0.5, 0.4426], ["Si", 0.5, 0.8333, 0.4426], ["Si", 0.5, 0.3333, 0.4426], ["Si", 0.6667, 0.6667, 0.4426], ["Si", 0.8333, 0.0, 0.4426], ["Si", 0.6667, 0.1667, 0.4426], ["Si", 0.8333, 0.5, 0.4426], ["Si", 0.0, 0.8333, 0.4426], ["Si", 0.0, 0.3333, 0.4426], ["C", 1.0, 0.5, 0.4287], ["C", 0.1667, 0.8333, 0.4287], ["C", 0.0, 0.0, 0.4287], ["C", 0.1667, 0.3333, 0.4287], ["C", 0.3333, 0.6667, 0.4287], ["C", 0.3333, 0.1667, 0.4287], ["C", 0.5, 0.5, 0.4287], ["C", 0.6667, 0.8333, 0.4287], ["C", 0.5, 1.0, 0.4287], ["C", 0.6667, 0.3333, 0.4287], ["C", 0.8333, 0.6667, 0.4287], ["C", 0.8333, 0.1667, 0.4287], ["Si", 1.0, 0.5, 0.3865], ["Si", 0.1667, 0.8333, 0.3865], ["Si", 0.0, 0.0, 0.3865], ["Si", 0.1667, 0.3333, 0.3865], ["Si", 0.3333, 0.6667, 0.3865], ["Si", 0.3333, 0.1667, 0.3865], ["Si", 0.5, 0.5, 0.3865], ["Si", 0.6667, 0.8333, 0.3865], ["Si", 0.5, 1.0, 0.3865], ["Si", 0.6667, 0.3333, 0.3865], ["Si", 0.8333, 0.6667, 0.3865], ["Si", 0.8333, 0.1667, 0.3865], ["C", 0.1667, 0.6667, 0.3725], ["C", 0.3333, 0.0, 0.3725], ["C", 0.1667, 0.1667, 0.3725], ["C", 0.3333, 0.5, 0.3725], ["C", 0.5, 0.8333, 0.3725], ["C", 0.5, 0.3333, 0.3725], ["C", 0.6667, 0.6667, 0.3725], ["C", 0.8333, 0.0, 0.3725], ["C", 0.6667, 0.1667, 0.3725], ["C", 0.8333, 0.5, 0.3725], ["C", 0.0, 0.8333, 0.3725], ["C", 0.0, 0.3333, 0.3725], ["H", 0.1667, 0.6667, 0.3486], ["H", 0.3333, 0.0, 0.3486], ["H", 0.1667, 0.1667, 0.3486], ["H", 0.3333, 0.5, 0.3486], ["H", 0.5, 0.8333, 0.3486], ["H", 0.5, 0.3333, 0.3486], ["H", 0.6667, 0.6667, 0.3486], ["H", 0.8333, 0.0, 0.3486], ["H", 0.6667, 0.1667, 0.3486], ["H", 0.8333, 0.5, 0.3486], ["H", 0.0, 0.8333, 0.3486], ["H", 0.0, 0.3333, 0.3486], ["Si", 0.9997, 0.5034, 0.001], ["Si", 0.1664, 0.8268, 0.9996], ["Si", 0.0024, 0.9972, 0.9999], ["Si", 0.1644, 0.3303, 0.9994], ["Si", 0.3355, 0.6658, 0.0009], ["Si", 0.3312, 0.1653, 0.0004], ["Si", 0.5013, 0.4987, 0.9999], ["Si", 0.6614, 0.8311, 0.9994], ["Si", 0.4969, 0.9926, 0.0001], ["Si", 0.6662, 0.3284, 0.0006], ["Si", 0.8308, 0.6705, 1.0], ["Si", 0.8312, 0.1658, 0.9999], ["C", 0.1681, 0.6644, 0.0148], ["C", 0.3315, 0.9973, 0.0127], ["C", 0.166, 0.1659, 0.0145], ["C", 0.3319, 0.4969, 0.0133], ["C", 0.4991, 0.8314, 0.0156], ["C", 0.5006, 0.3298, 0.014], ["C", 0.665, 0.6676, 0.0142], ["C", 0.8329, 0.9985, 0.0123], ["C", 0.6639, 0.1623, 0.014], ["C", 0.8297, 0.4994, 0.0132], ["C", 0.0017, 0.8308, 0.0142], ["C", 0.9983, 0.3335, 0.0131], ["Si", 0.1671, 0.6664, 0.0564], ["Si", 0.3327, 0.9992, 0.0557], ["Si", 0.1666, 0.1665, 0.0562], ["Si", 0.333, 0.4994, 0.0558], ["Si", 0.5, 0.8329, 0.0567], ["Si", 0.5003, 0.3326, 0.0562], ["Si", 0.6662, 0.6672, 0.056], ["Si", 0.833, 0.9995, 0.0555], ["Si", 0.6657, 0.1656, 0.0562], ["Si", 0.8321, 0.5, 0.0559], ["Si", 0.0005, 0.833, 0.0561], ["Si", 0.0, 0.3335, 0.0558], ["C", 0.1667, 0.5, 0.0701], ["C", 0.3333, 0.8333, 0.0701], ["C", 0.1667, 1.0, 0.0701], ["C", 0.3333, 0.3333, 0.0701], ["C", 0.5, 0.6667, 0.0701], ["C", 0.5, 0.1667, 0.0701], ["C", 0.6667, 0.5, 0.0701], ["C", 0.8333, 0.8333, 0.0701], ["C", 0.6667, 1.0, 0.0701], ["C", 0.8333, 0.3333, 0.0701], ["C", 0.0, 0.6667, 0.0701], ["C", 0.0, 0.1667, 0.0701], ["Si", 0.1667, 0.5, 0.1123], ["Si", 0.3333, 0.8333, 0.1123], ["Si", 0.1667, 1.0, 0.1123], ["Si", 0.3333, 0.3333, 0.1123], ["Si", 0.5, 0.6667, 0.1123], ["Si", 0.5, 0.1667, 0.1123], ["Si", 0.6667, 0.5, 0.1123], ["Si", 0.8333, 0.8333, 0.1123], ["Si", 0.6667, 1.0, 0.1123], ["Si", 0.8333, 0.3333, 0.1123], ["Si", 0.0, 0.6667, 0.1123], ["Si", 0.0, 0.1667, 0.1123], ["C", 0.1667, 0.6667, 0.1264], ["C", 0.3333, 0.0, 0.1264], ["C", 0.1667, 0.1667, 0.1264], ["C", 0.3333, 0.5, 0.1264], ["C", 0.5, 0.8333, 0.1264], ["C", 0.5, 0.3333, 0.1264], ["C", 0.6667, 0.6667, 0.1264], ["C", 0.8333, 0.0, 0.1264], ["C", 0.6667, 0.1667, 0.1264], ["C", 0.8333, 0.5, 0.1264], ["C", 0.0, 0.8333, 0.1264], ["C", 0.0, 0.3333, 0.1264], ["Si", 0.1667, 0.6667, 0.1685], ["Si", 0.3333, 0.0, 0.1685], ["Si", 0.1667, 0.1667, 0.1685], ["Si", 0.3333, 0.5, 0.1685], ["Si", 0.5, 0.8333, 0.1685], ["Si", 0.5, 0.3333, 0.1685], ["Si", 0.6667, 0.6667, 0.1685], ["Si", 0.8333, 0.0, 0.1685], ["Si", 0.6667, 0.1667, 0.1685], ["Si", 0.8333, 0.5, 0.1685], ["Si", 0.0, 0.8333, 0.1685], ["Si", 0.0, 0.3333, 0.1685], ["C", 1.0, 0.5, 0.1824], ["C", 0.1667, 0.8333, 0.1824], ["C", 0.0, 0.0, 0.1824], ["C", 0.1667, 0.3333, 0.1824], ["C", 0.3333, 0.6667, 0.1824], ["C", 0.3333, 0.1667, 0.1824], ["C", 0.5, 0.5, 0.1824], ["C", 0.6667, 0.8333, 0.1824], ["C", 0.5, 1.0, 0.1824], ["C", 0.6667, 0.3333, 0.1824], ["C", 0.8333, 0.6667, 0.1824], ["C", 0.8333, 0.1667, 0.1824], ["Si", 1.0, 0.5, 0.2246], ["Si", 0.1667, 0.8333, 0.2246], ["Si", 0.0, 0.0, 0.2246], ["Si", 0.1667, 0.3333, 0.2246], ["Si", 0.3333, 0.6667, 0.2246], ["Si", 0.3333, 0.1667, 0.2246], ["Si", 0.5, 0.5, 0.2246], ["Si", 0.6667, 0.8333, 0.2246], ["Si", 0.5, 1.0, 0.2246], ["Si", 0.6667, 0.3333, 0.2246], ["Si", 0.8333, 0.6667, 0.2246], ["Si", 0.8333, 0.1667, 0.2246], ["C", 0.1667, 0.6667, 0.2387], ["C", 0.3333, 0.0, 0.2387], ["C", 0.1667, 0.1667, 0.2387], ["C", 0.3333, 0.5, 0.2387], ["C", 0.5, 0.8333, 0.2387], ["C", 0.5, 0.3333, 0.2387], ["C", 0.6667, 0.6667, 0.2387], ["C", 0.8333, 0.0, 0.2387], ["C", 0.6667, 0.1667, 0.2387], ["C", 0.8333, 0.5, 0.2387], ["C", 0.0, 0.8333, 0.2387], ["C", 0.0, 0.3333, 0.2387], ["H", 0.1667, 0.6667, 0.2625], ["H", 0.3333, 0.0, 0.2625], ["H", 0.1667, 0.1667, 0.2625], ["H", 0.3333, 0.5, 0.2625], ["H", 0.5, 0.8333, 0.2625], ["H", 0.5, 0.3333, 0.2625], ["H", 0.6667, 0.6667, 0.2625], ["H", 0.8333, 0.0, 0.2625], ["H", 0.6667, 0.1667, 0.2625], ["H", 0.8333, 0.5, 0.2625], ["H", 0.0, 0.8333, 0.2625], ["H", 0.0, 0.3333, 0.2625], ["N", 0.1449, 0.9689, 0.7059], ["O", 0.9987, 0.7104, 0.919], ["Si", 0.4861, 0.2435, 0.6664], ["O", 0.9879, 0.5953, 0.8517], ["Ti", 0.9353, 0.8324, 0.9346], ["O", 0.4467, 0.3342, 0.6918], ["N", 0.4737, 0.0121, 0.8629], ["Si", 0.0701, 0.7335, 0.7823], ["O", 0.9944, 0.3555, 0.7046], ["O", 0.5641, 0.2118, 0.7816], ["Ti", 0.6027, 0.9992, 0.8841], ["O", 0.3412, 0.371, 0.8052], ["O", 0.6626, 0.3077, 0.9615], ["O", 0.188, 0.3497, 0.6466], ["Ti", 0.9648, 0.027, 0.8884], ["O", 0.4134, 0.5464, 0.8883], ["O", 0.8294, 0.5119, 0.696], ["N", 0.1603, 0.2149, 0.7002], ["O", 0.1746, 0.8687, 0.8478], ["Si", 0.7667, 0.9226, 0.7753], ["Si", 0.1252, 0.3392, 0.7189], ["O", 0.0514, 0.3805, 0.8698], ["N", 0.4756, 0.8202, 0.9102], ["N", 0.5153, 0.4916, 0.9627], ["Ti", 0.2054, 0.8187, 0.7292], ["O", 0.5803, 0.7999, 0.8617], ["Si", 0.4411, 0.4127, 0.8919], ["O", 0.6399, 0.1256, 0.9157], ["O", 0.6545, 0.0171, 0.6946], ["Ti", 0.3175, 0.812, 0.666], ["O", 0.1668, 0.8035, 0.9629], ["O", 0.3311, 0.6678, 0.6469], ["O", 0.3278, 0.1028, 0.8214], ["O", 0.0233, 0.6767, 0.7485], ["Ti", 0.2757, 0.2353, 0.833], ["O", 0.6543, 0.6161, 0.7062], ["Si", 0.0842, 0.6587, 0.941], ["O", 0.0882, 0.1601, 0.8504], ["O", 0.4695, 0.9679, 0.6459], ["Ti", 0.3698, 0.0881, 0.7765], ["O", 0.3435, 0.1755, 0.6454], ["O", 0.0997, 0.0061, 0.9079], ["O", 0.6361, 0.8312, 0.9629], ["Ti", 0.1158, 0.5459, 0.8363], ["O", 0.285, 0.6572, 0.8591], ["Si", 0.9648, 0.2698, 0.7789], ["O", 0.1783, 0.8319, 0.6462], ["O", 0.1002, 0.3303, 0.7549], ["Ti", 0.9908, 0.5086, 0.6871], ["O", 0.8742, 0.3577, 0.9196], ["Ti", 0.5059, 0.3509, 0.9429], ["O", 0.6055, 0.8963, 0.7677], ["Si", 0.5337, 0.0456, 0.7115], ["O", 0.3295, 0.299, 0.9163], ["O", 0.7998, 0.8112, 0.7572], ["O", 0.8375, 0.1012, 0.8641], ["Ti", 0.6987, 0.6158, 0.7443], ["O", 0.8963, 0.8039, 0.8573], ["O", 0.9581, 0.7365, 0.8068], ["Si", 0.0496, 0.0371, 0.6858], ["O", 0.8876, 0.0929, 0.7749], ["O", 0.7607, 0.8818, 0.8112], ["Ti", 0.0486, 0.3882, 0.9114], ["O", 0.4938, 0.5059, 0.6483], ["O", 0.6812, 0.8611, 0.649], ["O", 0.1539, 0.3128, 0.9628], ["O", 0.2785, 0.4825, 0.7071], ["O", 0.1374, 0.6463, 0.8016], ["Si", 0.7439, 0.2353, 0.9403], ["O", 0.1858, 0.9014, 0.7737], ["Si", 0.3443, 0.9674, 0.8376], ["O", 0.3945, 0.9213, 0.8068], ["O", 0.0387, 0.0162, 0.6491], ["O", 0.3528, 0.6846, 0.9644], ["O", 0.8213, 0.6667, 0.6475], ["O", 0.7161, 0.4563, 0.7525], ["O", 0.4597, 0.1203, 0.6902], ["O", 0.4041, 0.3252, 0.8607], ["Si", 0.4707, 0.5363, 0.7988], ["O", 0.3943, 0.0225, 0.7391], ["Si", 0.7604, 0.0024, 0.6716], ["O", 0.5999, 0.5869, 0.8243], ["Si", 0.6983, 0.2977, 0.7582], ["N", 0.0223, 0.9979, 0.9619], ["O", 0.8183, 0.1759, 0.9634], ["Si", 0.4902, 0.8253, 0.9479], ["N", 0.6451, 0.3489, 0.6504], ["Ti", 0.4197, 0.7934, 0.7825], ["O", 0.9984, 0.5248, 0.9649], ["O", 0.0307, 0.1987, 0.9127], ["Si", 0.0038, 0.7513, 0.8422], ["Si", 0.9802, 0.2343, 0.8473], ["O", 0.4945, 0.9697, 0.9637], ["O", 0.832, 0.1445, 0.6492], ["Ti", 0.7011, 0.5358, 0.6738], ["Ti", 0.3234, 0.4068, 0.6755], ["O", 0.8806, 0.9903, 0.6925], ["O", 0.1457, 0.6871, 0.6962], ["N", 0.0162, 0.3287, 0.8154], ["O", 0.6557, 0.1921, 0.7296], ["O", 0.8516, 0.323, 0.7706], ["O", 0.5318, 0.5559, 0.7655], ["O", 0.1549, 0.5818, 0.9199], ["O", 0.9979, 0.4978, 0.6472], ["O", 0.3322, 0.1783, 0.9634], ["Ti", 0.7106, 0.7623, 0.841], ["Ti", 0.302, 0.1446, 0.7169], ["O", 0.3041, 0.1898, 0.7566], ["O", 0.8247, 0.8827, 0.9092], ["O", 0.8357, 0.6991, 0.9641], ["O", 0.5915, 0.4427, 0.9059], ["Ti", 0.1583, 0.1628, 0.9403], ["Si", 0.4241, 0.7004, 0.8812], ["O", 0.3017, 0.7423, 0.7524], ["O", 0.4004, 0.6381, 0.8035], ["O", 0.397, 0.8722, 0.7038]]}, "definitions": "The barrier for holes is the channel's valence edge less the insulator's, and that for electrons is the insulator's conduction edge less the channel's. By our own rule, the glass's valence edge passes over one filled level for every 20 anions, which in oxides usually puts it 0.2 to 0.7 eV under the highest, and with nitrogen can put it further. Its conduction edge passes over up to as many empty levels that are spread over fewer than ten atoms.", "run_times": ["r²SCAN and HSE06 on the channel's crystal (8 atoms): 8 s on 16 vCPUs (Intel Xeon).", "melt, quench and vibrations of the glass with PET-MAD, 6 runs (110 atoms): 1,489 to 2,947 s each on 4 vCPUs (AMD EPYC).", "r²SCAN relaxation of the glass in the DFT code, 6 runs (110 atoms): 223 to 643 s each on 16 vCPUs (Intel Xeon).", "levels of the glass in the DFT code, once with HSE06 and twice with dielectric-dependent PBE0, 6 runs (110 atoms): 568 to 1,059 s each on 16 vCPUs (Intel Xeon).", "melt and quench of the insulator on the channel with PET-MAD, 10 runs (284 atoms): 925 to 2,142 s each on 16 vCPUs (AMD EPYC, Intel Xeon).", "r²SCAN relaxation of the stack in the DFT code, 10 runs (380 atoms): 222 to 560 s each on 16 vCPUs (Intel Xeon)."]}